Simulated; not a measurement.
{"formula": "Zn3V2O8", "space_group": "C2/c", "property": "relaxed structure and formation energy", "method": {"name": "r²SCAN", "program": "dft", "known_error": "On oxides and halides in our tests, it missed measured formation enthalpies by 0.07 eV per atom and volumes by 1% on average. Its competing phases and elements may have used any of our builds. Put on one zero, their energies agreed within 0.13 meV per atom in nine of ten, but about one magnetic run in fifty ended in another state."}, "notes": ["A learned potential took the relaxation's first steps, and DFT finished it. No distortion of lower symmetry was looked for, except any that an order of spins or orbitals brings, so the crystal may be unstable against one.", "The hull is built from a list of measured and predicted phases of these elements, in the same method. Most of those were relaxed by a learned potential and then loosely by DFT, which in a few left the potential's cell as it was.", "In our tests the cohesive energies of 22 transition metals missed by 0.4 eV per atom on average, and a compound carries its elements' errors in proportion.", "A label such as Zn1 counts that element's sites, in the structure's order.", "The formation energy is relative to hcp Zn, bcc V and O₂ molecules.", "In our tests on thirteen oxides of pentavalent V, the gap in r²SCAN was from 13% narrower than the measured one to 30% wider, and more often wider."], "caution": "Some of these results are doubtful; see the notes after them.", "values": {"formation_energy_eV_per_atom": -2.148, "energy_above_hull_meV_per_atom": 3, "cohesive_energy_eV_per_atom": 4.95, "band_gap_eV": 3.33, "gap_is_direct": true, "least_direct_gap_eV": 3.33, "density_g_per_cm3": 4.45, "volume_Å3_per_atom": 12.24, "magnetic_order": "none", "dimensions_of_bonding": 3, "is_polar": false, "nearest_neighbours_Å": {"V–O": 1.66, "Zn–O": 1.93}, "neighbours": {"Zn1": "4 O (2 at 1.93 and 2 at 1.94 Å) [ZnO₄ tetrahedron, angles 102 to 117°]", "Zn2": "5 O at 1.98 to 2.18 Å [distorted ZnO₅ trigonal bipyramid]", "V": "4 O (1 at 1.66, 2 at 1.73 and 1 at 1.76 Å) [VO₄ tetrahedron]", "O1": "1 V at 1.66 Å and 1 Zn at 1.93 Å (V–O–Zn 131°)", "O2, O3 and O4": "1 V at 1.73 to 1.76 Å and 2 Zn at 1.94 to 2.18 Å"}, "shortest_distances_of_other_pairs_Å": {"Zn–Zn": 3.1, "Zn–V": 3.2, "V–V": 3.82}, "lowest_mixture_of_other_formulas": [{"formula": "Zn2V2O7", "space_group": "C2/c", "share_of_atoms": 0.846, "formation_energy_eV_per_atom": -2.244, "structure_is_from": "the Materials Project"}, {"formula": "ZnO", "space_group": "P6_3mc", "share_of_atoms": 0.154, "formation_energy_eV_per_atom": -1.636, "structure_is_from": "the Materials Project"}], "energy_above_that_mixture_meV_per_atom": 3}, "measured": ["Measured on V2Zn3O8 (Cmce): band gap 2.96 eV (powder, UV-vis absorption edge with integrating sphere).", "Measured on Zn3(VO4)2 (Cmce): density 5000 kg/m³, or 5 g/cm³.", "Measured on Zn3(VO4)2 (Cmce): density 5000 kg/m³."], "structure": {"cell": {"a": 9.795, "b": 6.858, "c": 10.111, "beta": 110.41}, "sites": [["Zn", "4e", 0, 0.2158, 0.25], ["Zn", "8f", 0.1394, 0.4203, 0.9723], ["V", "8f", 0.1678, 0.1642, 0.6861], ["O", "8f", 0.0716, 0.0396, 0.1409], ["O", "8f", 0.0716, 0.3624, 0.5939], ["O", "8f", 0.2056, 0.1959, 0.8647], ["O", "8f", 0.1719, 0.3669, 0.3525]], "relaxed_in": "r²SCAN", "before_relaxation": {"source": "a guess, made by putting other elements into another crystal's structure, and relaxing or resizing it with learned potentials", "space_group": "C2/c", "cell": {"a": 8.728, "b": 8.054, "c": 9.153, "beta": 115.09}, "sites": [["Zn", "4e", 0, 0.2305, 0.25], ["Zn", "8f", 0.1603, 0.4657, 0.9988], ["V", "8f", 0.0925, 0.1359, 0.6335], ["O", "8f", 0.0451, 0.0961, 0.1017], ["O", "8f", 0.0537, 0.3512, 0.5841], ["O", "8f", 0.1467, 0.1392, 0.8454], ["O", "8f", 0.2021, 0.3795, 0.3561]]}}, "notes_on_the_results": {"notes": ["The crystal's relaxation moved far from the starting structure.", "Through its 4 O, Zn1 shares corners with 2 Zn (Zn–O–Zn 115°) and 4 V. Through its 5 O, Zn2 shares edges with 2 Zn, and corners with 1 Zn (Zn–O–Zn 115°) and 5 V. Through its 4 O, V shares corners with 7 Zn.", "Another structure of this formula, one from the Materials Project in space group Cmce, lies 3 meV per atom below the crystal, which counts as a tie, and its volume is about 10% smaller.", "No moments survive from a start with parallel spins.", "The band gap is direct, at Γ."]}, "run_times": {"relaxation_and_ground_state": ["The learned potential PET-OMat, first guess at the structure, which DFT may not use (26 atoms): 9 s on 4 vCPUs (Intel Xeon).", "r²SCAN single point (26 atoms, 32 k-points, spin-polarised): 22 s on 4 vCPUs (AMD EPYC).", "r²SCAN single point (26 atoms, 147 k-points): 14 s on 16 vCPUs (AMD EPYC).", "r²SCAN relaxation, 2 runs (26 atoms): 5 s (30 k-points, 2 steps) and 30 s (32 k-points, 16 steps) on 16 vCPUs (AMD EPYC).", "r²SCAN single point with band energies (26 atoms, 30 k-points, bands at 77 k-points): 16 s on 16 vCPUs (AMD EPYC).", "r²SCAN single point with band energies, 2 runs (26 atoms, 30 k-points): 17 s (bands at 8 k-points) and 18 s (bands at 13 k-points) on 4 vCPUs (AMD EPYC).", "Together these used 22 vCPU-minutes."]}}